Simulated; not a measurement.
{"formula": "KUTiO5", "space_group": "C2/c", "property": "refractive index and optical absorption", "method": {"name": "r²SCAN+U by independent particles, moved to HSE06's gap, without excitons, local fields, phonons or spin–orbit coupling", "program": "dft", "known_error": "We have no test on magnets, and in our tests on 54 other crystals with direct gaps over 1.2 eV, it missed the refractive index measured below the gap by 3% on average."}, "notes": ["In a magnet one shift for all transitions is crude, and those within an ion's own shell, which colour many such crystals, are missing. With uranium, spin–orbit coupling could lower the edge by anything from almost nothing to about 1.2 eV, and no value from this spectrum is corrected for that. If p, d or f levels of uranium form a band edge, spin–orbit coupling mixes them, which can brighten a weak or forbidden transition, though not one that parity forbids. r²SCAN+U misplaces the f levels of uranium, so the transitions from or to them are unreliable.", "Spin–orbit coupling, which is left out, splits a partly filled f shell, and may change the gap and this spectrum markedly.", "The onsets share the error of HSE06's gap. We have no test on such magnets, and in our tests on four magnetic dioxides of actinides HSE06 missed the measured gap by 0.3 eV on average.", "The remaining notes are on the crystal's structure and ground state.", "The ground state's moments on uranium are the spins alone, without the orbital moments that spin–orbit coupling brings. The real moments on uranium, and their order, may be quite different, or they may vanish.", "In our tests on UO₂, CeO₂ and CeF₃, the gap in r²SCAN+U was about 1 to 3 eV too narrow (against the measured gaps in Chen and Kaltsoyannis, J. Phys. Chem. C 126, 11426, 2022; Lukens et al., Chemical Science, 2023; and Itoh et al., Journal of Luminescence, 2009).", "With spin–orbit coupling a gap in r²SCAN+U is usually too narrow, so it needn't be nearer the real one than the gap without.", "r²SCAN+U can choose the wrong magnetic order, or give one to a crystal that really has none."], "values": {"refractive_index_at_long_wavelengths": 1.91, "electronic_permittivity": 3.66, "refractive_index_at_589_nm": 1.96, "refractive_index_at_589_nm_by_polarisation": {"at 8° from a": 1.91, "along b": 1.97, "nearly perpendicular to the ab plane": 1.98}, "birefringence_at_long_wavelengths": 0.063, "birefringence_at_589_nm": 0.068, "abbe_number": 30, "onset_of_direct_absorption_at_1_per_μm_eV": 5.13, "onset_above_band_gap_eV": 1.32, "onset_of_direct_absorption_at_10_per_μm_eV": 5.34, "direct_absorption_at_589_nm_per_μm": 0, "efficiency_of_an_ideal_solar_cell_0.5_μm_thick_by_direct_absorption_percent": 0.0}, "structure": {"cell": {"a": 7.436, "b": 9.794, "c": 7.978, "beta": 114.96}, "sites": [["K", "4e", 0, 0.3323, 0.25], ["U", "4a", 0, 0, 0], ["Ti", "4e", 0, 0.6867, 0.25], ["O", "4e", 0, 0.0661, 0.25], ["O", "8f", 0.09, 0.2041, 0.6145], ["O", "8f", 0.1945, 0.4275, 0.9002]], "relaxed_in": "r²SCAN+U (U = 1 eV on uranium and 1.4 eV on Ti)", "starting_structure": "a calculated one from the Alexandria database"}, "ground_state": {"method": "r²SCAN+U", "program": "dft", "energy_above_hull_meV_per_atom": 34, "magnetic_order": "antiferromagnetic"}, "notes_on_the_results": {"notes": ["Every transition is moved up by 1.31 eV, which makes the least direct gap 3.81 eV, as in HSE06. That is also its band gap.", "The transition across r²SCAN+U's least direct gap, at Γ, is forbidden or nearly so: its Kane energy 2|p|²/m is under 0.01 eV. No transition at that point up to 3.0 eV higher has a mean Kane energy of 1 eV.", "Direct absorption that is under 1 per μm, but can still matter in a thick piece, begins at the least direct gap of 3.81 eV.", "The polarisations' onsets lie close together: their spread, from where one reaches 1 per μm to where all do, is 0.03 eV.", "Up to 11 eV, the mean ε₂, smoothed by 0.1 eV, has peaks of 4.1 at 5.7 eV and 6.1 at 8.4 eV."]}, "run_times": {"this_property": ["HSE06 single point with band energies, 2 runs (16 atoms, 30 k-points, spin-polarised): 5.8 min (bands at 4 k-points) and 9.5 min (bands at 6 k-points) on 16 vCPUs (Intel Xeon).", "PBEsol+U single point, 2 runs (16 atoms, 12 k-points, spin-polarised): 15 to 22 s each on 4 vCPUs (Intel Xeon).", "PBEsol+U search for the lowest filling of the orbitals (16 atoms, 12 k-points, spin-polarised, light settings): 28 s on 4 vCPUs (Intel Xeon).", "r²SCAN+U single point with independent-particle optics, 2 runs (16 atoms, 180 k-points, spin-polarised): 61 s (1 k-point for the optics, 62 empty bands) and 15 min (88 empty bands, k·p interpolation between the k-points) on 16 vCPUs.", "Together these used 8.5 vCPU-hours."]}}